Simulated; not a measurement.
{"material": "amorphous SiO₂/largely crystalline HfO₂ with an oxide layer of 75% Be and 25% Sc", "family": "dipole layers between amorphous silica and largely crystalline hafnia", "design": {"dopant": "Sc", "codopant": "Be", "share": 75}, "added_cations_1e14_per_cm2": {"Be": 5.44, "Sc": 1.81}, "method": "Learned potentials made this structure. NEP89 quenched the two films, and PET-MAD relaxed them, and then, with every mass set to 25 u, melted the middle of the stack at 5000 K, held it at 3200 K for 4.5 ps, cooled it to 1400 K in 9 ps and then to 100 K, and relaxed it. r²SCAN at 500 eV (PAW, Γ point, dipole correction) then relaxed it for up to 12 steps, towards 0.12 eV/Å. Atoms tagged 0 stayed where the potentials put them, and those tagged 2 moved as one body. The undoped stacks' and crystalline oxides' values were calculated beforehand in the DFT code, with the same PAW files. A threshold shift is the vacuum step of a blank, which is the same stack with a layer of HfO₂, less this stack's.", "check_against_measurements": "This method missed its check: for six elements, differences between mean shifts were 0.32 V off, where 0.25 was allowed and predicting no change gives 0.44. That supports a large change's direction, and not its size. The other quantities are unchecked. No measured shift was compared for Be. Measured with Sc alone, in other stacks: −0.05 V for a whole film of its oxide, with fixed charge taken out (Adachi et al., ECS Transactions 11(4), 157, 2007).", "limits": "There is no silicon channel, gate metal or fixed charge, and the layer was put at the interface by hand. The potentials have no explicit long-range electrostatics. PET-MAD's energies favour large dipoles more than r²SCAN's do, so it probably exaggerates differences between layers. The slab's free faces can set its gap. The melt's height is fixed by an assumed volume for each oxide, which the added thickness mostly repeats.", "note": "This is one small glass. Its step scatters from glass to glass by 0.6 to 1.2 V, depending on the layer, so only the mean of many is a prediction. A state's shares are as the DFT code divides it among the atoms, and another division would give other shares.", "zero_of_the_shifts": "The blank only adds HfO₂ to HfO₂, which should shift nothing, yet its vacuum step lies 0.26 ± 0.05 V from that of the stack with no layer, for an unknown cause. So the zero of these shifts is unsure by about that much, and those from the blank were mostly more negative than the measured ones.", "threshold_shift_of_all_cells_V": {"mean": 0.051, "standard_error": 0.065, "cells": 128, "mean_from_the_stack_with_no_layer": 0.316}, "r2SCAN": {"vacuum_step_hafnia_less_silica_eV": -1.528, "slab_gap_eV": 4.376, "highest_filled_state_shares": {"Si": 0.01, "O": 0.92, "Hf": 0.03, "Be": 0.01, "Sc": 0.03}, "lowest_empty_state_shares": {"Si": 0.0, "O": 0.39, "Hf": 0.61, "Be": 0.0, "Sc": 0.0}, "threshold_shift_V": -0.777, "largest_force_left_eV_per_angstrom": 0.084, "dopants": {"Be": {"effective_coordination_number": 3.18, "oxygen_bond_angstrom": 1.567, "share_of_its_oxygens_on_Si": 0.44, "share_of_its_oxygens_on_Hf": 0.67}, "Sc": {"effective_coordination_number": 3.88, "oxygen_bond_angstrom": 1.996, "share_of_its_oxygens_on_Si": 0.71, "share_of_its_oxygens_on_Hf": 0.29}}, "Si_O_Si_bridges": 38, "oxygens_on_one_Si": 20, "O_O_bonds": 0}, "structure_from_the_learned_potentials": {"cell_angstrom": [10.5, 10.5, 28.0], "elements": "Si O Si Si Si O O Si O O Si O O O O O Si O Si O O O O Si O Si Si O O O O Si O O O Si Si Si O O O Si Si Si Si O Si O O O O O O Si O O Si O O O O O O O O O Si O O Si O O Hf Hf O O O O Hf O Hf O O O O O O O Hf O O O O Hf Hf O O O Hf Hf O O Hf Hf O O O Hf O O O O O O O Hf Hf O Hf O O O O O O O O Hf O Hf O Hf Hf O O Hf O Hf O Hf O Hf Hf O Be O Be O Be Be O O O Be O Sc O Sc O Be O", "tags": "00010100000110000111010101100011010000111011011010101100001101001110101121222121112211121121222212212221221122112221221111221112121121122122111111111111111111111", "positions_angstrom": [[4.517, 4.554, 6.243], [3.075, 4.313, 6.936], [4.161, 9.939, 6.26], [7.147, 9.163, 12.053], [8.043, 7.101, 6.326], [4.205, 0.571, 10.278], [4.951, 3.144, 5.587], [3.866, 0.668, 8.741], [1.1, 3.578, 8.603], [8.564, 9.489, 8.692], [5.426, 1.963, 6.604], [0.017, 0.224, 10.13], [5.25, 3.146, 14.053], [9.339, 2.092, 8.331], [1.422, 2.11, 6.496], [8.844, 5.83, 5.729], [1.598, 0.598, 7.076], [7.854, 9.045, 13.519], [4.634, 0.243, 11.798], [8.447, 9.653, 11.207], [9.036, 8.365, 6.388], [5.968, 5.99, 9.759], [6.899, 2.22, 7.169], [6.49, 4.035, 13.453], [2.257, 0.732, 8.555], [6.681, 6.171, 11.26], [9.529, 9.491, 10.004], [7.51, 6.721, 7.823], [4.508, 1.939, 7.958], [8.569, 0.456, 6.434], [10.164, 8.322, 12.732], [0.476, 7.5, 11.556], [5.689, 4.797, 7.35], [0.371, 2.608, 15.367], [2.621, 10.382, 6.041], [6.006, 6.187, 8.122], [9.541, 4.578, 6.445], [8.461, 1.982, 6.95], [6.458, 7.786, 11.59], [8.237, 5.847, 11.359], [10.35, 8.08, 10.161], [9.264, 9.726, 7.224], [4.14, 1.982, 14.129], [9.572, 6.344, 15.357], [1.624, 3.633, 7.05], [3.924, 9.44, 12.384], [2.388, 9.206, 12.8], [5.227, 0.574, 5.789], [5.972, 5.245, 12.451], [0.638, 4.596, 6.186], [9.734, 1.648, 12.395], [5.017, 7.252, 7.401], [0.316, 5.965, 11.877], [7.175, 9.098, 17.836], [9.304, 4.631, 8.078], [4.519, 5.859, 5.252], [5.155, 7.275, 5.775], [0.322, 10.137, 7.269], [3.984, 7.714, 15.826], [6.199, 10.464, 11.95], [6.736, 7.377, 5.391], [9.699, 4.149, 13.035], [4.384, 8.617, 5.354], [4.37, 9.854, 7.9], [1.998, 7.988, 11.804], [9.622, 3.346, 10.525], [9.025, 3.06, 12.053], [8.979, 3.137, 5.928], [7.233, 8.059, 19.105], [10.008, 3.449, 8.963], [4.068, 1.51, 12.584], [7.447, 3.089, 12.447], [3.714, 2.962, 21.228], [1.929, 7.005, 18.602], [8.957, 1.552, 20.742], [3.716, 1.59, 22.702], [1.966, 4.08, 20.926], [8.983, 3.28, 17.019], [0.215, 2.966, 21.223], [5.546, 3.116, 17.226], [5.528, 1.592, 18.627], [3.768, 7.835, 19.108], [5.462, 1.552, 20.742], [3.711, 6.85, 22.673], [0.111, 5.104, 15.423], [0.168, 5.615, 18.415], [7.278, 2.573, 19.118], [1.969, 9.337, 20.914], [3.574, 9.742, 16.293], [2.339, 5.592, 14.011], [7.214, 4.411, 22.746], [8.485, 6.194, 16.537], [3.71, 4.408, 22.748], [0.217, 8.22, 21.194], [5.462, 5.558, 22.312], [8.962, 4.077, 20.931], [0.092, 7.578, 15.714], [3.72, 9.646, 22.732], [8.967, 0.296, 22.32], [2.14, 7.011, 15.307], [5.462, 4.078, 20.936], [0.216, 4.41, 22.741], [7.217, 8.217, 21.198], [1.216, 4.002, 13.638], [0.213, 6.85, 22.666], [5.46, 6.805, 20.72], [3.765, 2.691, 19.093], [8.921, 6.817, 18.576], [5.471, 9.335, 20.917], [1.966, 6.81, 20.716], [7.65, 5.31, 18.67], [2.707, 2.63, 14.59], [7.211, 1.592, 22.703], [0.218, 9.648, 22.732], [0.216, 1.591, 22.693], [9.041, 1.632, 18.576], [3.718, 8.218, 21.196], [7.211, 6.85, 22.674], [3.871, 4.309, 17.591], [3.7, 5.378, 19.163], [9.192, 0.867, 16.738], [1.683, 3.147, 11.998], [8.958, 6.807, 20.716], [7.221, 9.647, 22.737], [5.932, 8.65, 16.902], [2.323, 5.67, 16.954], [0.206, 7.996, 19.092], [1.966, 5.558, 22.304], [1.94, 8.546, 17.133], [7.211, 2.964, 21.229], [0.252, 2.79, 18.944], [7.125, 4.548, 16.917], [8.964, 5.558, 22.307], [1.881, 0.563, 16.48], [7.023, 0.154, 18.3], [5.469, 0.296, 22.321], [1.97, 1.554, 20.74], [0.436, 4.11, 17.202], [8.966, 9.335, 20.915], [1.969, 0.296, 22.318], [10.289, 10.149, 14.92], [2.041, 1.344, 18.514], [0.033, 9.629, 16.758], [8.704, 8.754, 17.321], [1.781, 1.978, 15.708], [4.357, 0.684, 15.112], [9.374, 5.617, 12.406], [8.906, 6.477, 13.9], [8.876, 7.907, 13.44], [9.547, 2.136, 15.982], [0.315, 0.275, 18.584], [1.435, 0.004, 12.538], [7.204, 4.448, 14.854], [5.231, 7.274, 16.575], [2.19, 3.005, 17.176], [9.815, 10.282, 13.134], [5.381, 5.747, 16.975], [1.064, 1.476, 11.229], [2.346, 8.871, 14.391], [4.642, 6.574, 19.394], [3.912, 0.297, 18.067]]}, "structure_after_r2SCAN": {"cell_angstrom": [10.5, 10.5, 28.0], "elements": "Si O Si Si Si O O Si O O Si O O O O O Si O Si O O O O Si O Si Si O O O O Si O O O Si Si Si O O O Si Si Si Si O Si O O O O O O Si O O Si O O O O O O O O O Si O O Si O O Hf Hf O O O O Hf O Hf O O O O O O O Hf O O O O Hf Hf O O O Hf Hf O O Hf Hf O O O Hf O O O O O O O Hf Hf O Hf O O O O O O O O Hf O Hf O Hf Hf O O Hf O Hf O Hf O Hf Hf O Be O Be O Be Be O O O Be O Sc O Sc O Be O", "tags": "00010100000110000111010101100011010000111011011010101100001101001110101121222121112211121121222212212221221122112221221111221112121121122122111111111111111111111", "positions_angstrom": [[4.517, 4.554, 6.243], [3.075, 4.313, 6.936], [4.161, 9.939, 6.26], [7.142, 9.262, 12.04], [8.043, 7.101, 6.326], [4.211, 0.616, 10.271], [4.951, 3.144, 5.587], [3.866, 0.668, 8.741], [1.1, 3.578, 8.603], [8.564, 9.489, 8.692], [5.426, 1.963, 6.604], [0.012, 0.262, 10.135], [5.273, 3.308, 14.04], [9.339, 2.092, 8.331], [1.422, 2.11, 6.496], [8.844, 5.83, 5.729], [1.598, 0.598, 7.076], [7.867, 9.159, 13.496], [4.665, 0.369, 11.792], [8.45, 9.708, 11.187], [9.036, 8.365, 6.388], [5.98, 6.036, 9.761], [6.899, 2.22, 7.169], [6.523, 4.17, 13.448], [2.257, 0.732, 8.555], [6.699, 6.272, 11.247], [9.536, 9.52, 9.998], [7.51, 6.721, 7.823], [4.508, 1.939, 7.958], [8.569, 0.456, 6.434], [10.208, 8.444, 12.721], [0.521, 7.595, 11.568], [5.689, 4.797, 7.35], [0.415, 2.872, 15.306], [2.621, 10.382, 6.041], [6.006, 6.187, 8.122], [9.541, 4.578, 6.445], [8.461, 1.982, 6.95], [6.455, 7.888, 11.565], [8.262, 5.965, 11.349], [10.357, 8.109, 10.164], [9.264, 9.726, 7.224], [4.157, 2.157, 14.071], [9.615, 6.567, 15.303], [1.624, 3.633, 7.05], [3.962, 9.579, 12.404], [2.41, 9.362, 12.763], [5.227, 0.574, 5.789], [5.998, 5.372, 12.451], [0.638, 4.596, 6.186], [9.74, 1.76, 12.356], [5.017, 7.252, 7.401], [0.37, 6.064, 11.964], [7.194, 9.377, 17.736], [9.304, 4.631, 8.078], [4.519, 5.859, 5.252], [5.155, 7.275, 5.775], [0.322, 10.137, 7.269], [3.992, 7.918, 15.781], [6.23, 10.587, 11.933], [6.736, 7.377, 5.391], [9.687, 4.257, 13.03], [4.384, 8.617, 5.354], [4.37, 9.854, 7.9], [2.03, 8.132, 11.774], [9.611, 3.424, 10.515], [9.022, 3.167, 12.05], [8.979, 3.137, 5.928], [7.26, 8.36, 19.02], [10.008, 3.449, 8.963], [4.122, 1.674, 12.527], [7.447, 3.198, 12.438], [3.759, 3.279, 21.138], [1.963, 7.292, 18.52], [9.002, 1.868, 20.652], [3.761, 1.906, 22.612], [2.012, 4.397, 20.835], [9.044, 3.56, 16.957], [0.26, 3.282, 21.133], [5.574, 3.376, 17.148], [5.562, 1.867, 18.545], [3.811, 8.148, 19.011], [5.507, 1.868, 20.652], [3.757, 7.166, 22.583], [0.194, 5.362, 15.339], [0.202, 5.904, 18.329], [7.317, 2.869, 19.014], [2.014, 9.653, 20.824], [3.607, 9.948, 16.257], [2.433, 5.781, 13.954], [7.259, 4.727, 22.656], [8.524, 6.42, 16.472], [3.756, 4.724, 22.658], [0.262, 8.536, 21.104], [5.507, 5.875, 22.221], [9.008, 4.394, 20.841], [0.114, 7.811, 15.657], [3.765, 9.962, 22.642], [9.012, 0.612, 22.229], [2.162, 7.196, 15.23], [5.507, 4.394, 20.846], [0.261, 4.727, 22.65], [7.262, 8.533, 21.108], [1.249, 4.225, 13.544], [0.258, 7.166, 22.576], [5.505, 7.122, 20.63], [3.806, 2.99, 19.016], [8.956, 7.096, 18.488], [5.516, 9.651, 20.826], [2.011, 7.126, 20.625], [7.686, 5.598, 18.625], [2.726, 2.821, 14.49], [7.256, 1.908, 22.613], [0.264, 9.964, 22.642], [0.261, 1.908, 22.603], [9.091, 1.927, 18.488], [3.763, 8.534, 21.105], [7.256, 7.167, 22.584], [3.923, 4.59, 17.533], [3.768, 5.679, 19.094], [9.25, 1.148, 16.662], [1.648, 3.269, 11.944], [9.003, 7.123, 20.626], [7.266, 9.963, 22.647], [5.943, 8.92, 16.811], [2.348, 5.911, 16.91], [0.243, 8.293, 18.998], [2.011, 5.875, 22.214], [1.964, 8.806, 17.068], [7.257, 3.28, 21.139], [0.31, 3.087, 18.864], [7.177, 4.774, 16.891], [9.009, 5.874, 22.216], [1.905, 0.807, 16.406], [7.046, 0.436, 18.191], [5.514, 0.612, 22.23], [2.015, 1.87, 20.65], [0.511, 4.38, 17.134], [9.012, 9.652, 20.824], [2.015, 0.612, 22.228], [10.302, 10.365, 14.846], [2.082, 1.614, 18.431], [0.067, 9.89, 16.685], [8.715, 9.024, 17.22], [1.809, 2.213, 15.629], [4.383, 0.87, 15.055], [9.375, 5.73, 12.417], [8.914, 6.622, 13.857], [8.9, 8.047, 13.404], [9.583, 2.426, 15.91], [0.355, 0.564, 18.525], [1.469, 0.156, 12.476], [7.26, 4.582, 14.829], [5.27, 7.516, 16.486], [2.251, 3.261, 17.084], [9.825, 10.409, 13.068], [5.443, 6.008, 16.903], [1.055, 1.597, 11.162], [2.34, 9.053, 14.348], [4.691, 6.889, 19.301], [3.942, 0.578, 18.003]]}, "run_times": ["melt and quench of 2 cells with the learned potential PET-MAD, 64 runs (161 atoms): 1,920 to 4,810 s each on 4 vCPUs (AMD EPYC, Intel Xeon).", "r²SCAN relaxation, 128 runs (161 atoms): 111 to 1,269 s each on 16 vCPUs (AMD EPYC, Intel Xeon).", "HSE06 single point, 4 runs (161 atoms): 605 to 812 s each on 16 vCPUs (AMD EPYC, Intel Xeon)."]}